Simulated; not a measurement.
{"formula": "Rb3Ac3ZrO8", "space_group": "R-3m", "property": "band gap", "method": {"name": "HSE06, without phonons or spin–orbit coupling, but for the values that name the coupling", "program": "dft", "known_error": "In our tests on crystals other than halides to which it gave 4 to 6 eV, HSE06 missed 14 measured band gaps by 0.4 eV on average, nearly always too narrow, and 28 edges of absorption by as much, either way."}, "notes": ["The change that spin–orbit coupling makes to the gap is from HSE06 made self-consistent with it."], "values": {"band_gap_eV": 4.02, "gap_type": "direct", "valence_top_at": "Γ", "conduction_bottom_at": "Γ", "least_direct_gap_eV": 4.02, "band_gap_with_spin_orbit_eV": 3.73, "least_direct_gap_with_spin_orbit_eV": 3.73}, "structure": {"cell": {"a": 7.437, "c": 19.804}, "sites": [["Rb", "9d", 0.5, 0, 0.5], ["Ac", "9e", 0.5, 0, 0], ["Zr", "3a", 0, 0, 0], ["O", "6c", 0, 0, 0.2707], ["O", "18h", 0.1444, 0.8556, 0.0558]], "relaxed_in": "r²SCAN", "starting_structure": "a calculated one from the Alexandria database"}, "ground_state": {"method": "r²SCAN", "program": "dft", "energy_above_hull_meV_per_atom": 64, "band_gap_eV": 3.1, "band_gap_with_spin_orbit_eV": 2.83, "magnetic_order": "none"}, "run_times": {"this_property": ["HSE06 single point with band energies (15 atoms, 16 k-points, bands at 2 k-points): 26 s on 16 vCPUs (Intel Xeon).", "HSE06 single point (15 atoms, 16 k-points): 21 s on 16 vCPUs (Intel Xeon).", "HSE06+SOC single point (15 atoms, 16 k-points): 4.3 min on 32 vCPUs (Intel Xeon).", "Together these used 2.5 vCPU-hours."]}}